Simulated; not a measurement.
{"formula": "TlCrSnS4", "space_group": "Pm", "property": "effective masses", "method": {"name": "r²SCAN+rVV10 without spin–orbit coupling or phonons, as the bare bands' conductivity masses, averaged over each edge's carriers at 300 K", "program": "The DFT code and BoltzTraP2 26.3.1", "known_error": "We have no test on magnets, whose masses depend strongly on the functional."}, "notes": ["A carrier's mass is the harmonic mean over directions.", "The distance to the next band is the least at one k-point, among the states within 0.1 eV of the edge.", "Spin–orbit coupling on its heavy atoms can change the masses markedly.", "The moments are held in their order, which a real crystal may have lost at 300 K. Another order, even of nearly the same energy, can halve or double a heavy mass.", "The remaining notes are on the crystal's structure and ground state.", "Without a U, the gap in r²SCAN+rVV10 of a compound with moments on an open d shell can be several times too narrow.", "r²SCAN+rVV10 can choose the wrong magnetic order, or give one to a crystal that really has none."], "structure": {"cell": {"a": 6.209, "b": 3.627, "c": 7.841, "beta": 106.19}, "sites": [["Tl", "1a", 0, 0, 0], ["Cr", "1a", 0.15, 0, 0.5084], ["Sn", "1b", 0.6511, 0.5, 0.505], ["S", "1a", 0.5353, 0, 0.6933], ["S", "1a", 0.7659, 0, 0.3182], ["S", "1b", 0.0616, 0.5, 0.685], ["S", "1b", 0.2409, 0.5, 0.331]], "relaxed_in": "r²SCAN+rVV10", "starting_structure": "a calculated one, made by putting other elements into a structure from the Materials Project or the Crystallography Open Database and relaxing it with the learned potential PET-OMat"}, "values": {"electron_mass_mₑ": 0.62, "electron_masses_by_direction_mₑ": {"at 6° from the normal to the bc plane": 0.43, "along b": 0.54, "at 6° from c": 1.5}, "electron_density_of_states_mass_mₑ": 0.69, "effective_density_of_conduction_states_at_300_K_per_cm3": 1.4e+19, "distance_to_the_next_conduction_band_of_its_spin_eV": 0.91, "hole_mass_mₑ": 1.1, "hole_masses_by_direction_mₑ": {"at 3° from the normal to the ab plane": 0.51, "along b": 1.8, "at 3° from a": 3.5}, "hole_density_of_states_mass_mₑ": 1.8, "effective_density_of_valence_states_at_300_K_per_cm3": 6.2e+19, "distance_to_the_next_valence_band_of_its_spin_eV": 0.02}, "ground_state": {"method": "r²SCAN+rVV10", "program": "dft", "energy_above_hull_meV_per_atom": 0, "magnetic_order": "antiferromagnetic"}, "notes_on_the_results": {"notes": ["The magnetic cell is twice as large as the crystal's primitive cell. That folds the bands, so the next band can be the same one, brought from another wavevector."]}, "run_times": {"this_property": ["r²SCAN+rVV10 single point with band energies, 7 runs (14 atoms, 120 k-points, spin-polarised): from 12 s (bands at 1 k-point) to 1.8 min (bands at 320 k-points) on 16 vCPUs, summing to 4.9 min.", "BoltzTraP2, band interpolation and Boltzmann transport (14 atoms, 10 bands, 635 irreducible k-points): 22 s on 4 vCPUs (AMD EPYC).", "Together these used 79 vCPU-minutes."]}}